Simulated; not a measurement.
{"formula": "MgTi2Ta", "space_group": "P4/mmm", "property": "electric field gradients and quadrupole couplings", "method": {"name": "r²SCAN", "program": "dft", "known_error": "In our tests on 74 crystals, none a known magnet or with a U, 83 quadrupole couplings lay typically 10% from the measured ones, but small ones can be far off, and in four salts with nearly degenerate d orbitals Fe's Mössbauer splittings were mostly 1.6 to 3 times too large."}, "notes": ["The gradients are for atoms at rest. Vzz is the tensor's principal value of largest size. A coupling is the size of eQVzz/h, for the isotope's tabulated quadrupole moment Q (Stone, IAEA, INDC(NDS)-0833, 2021).", "Spin–orbit coupling is left out, which can move the gradients at and beside Ta. In our tests it moved some heavy elements' by next to nothing, and Bi's in Bi₂Se₃ by over half.", "The gradients are those of the magnetic state, whose order, uneven filling of the orbitals or slight distortion can give a site a gradient or an asymmetry that the structure's symmetry forbids. Where it makes a site's atoms differ, the largest is given. An NQR line leaves out the hyperfine field of that order, which would split it."], "caution": "Some of these results are doubtful; see the notes after them.", "values": {"sites": {"Mg": {"Vzz_1e21_V_per_m2": -0.57, "asymmetry": 0.0, "isotope": "25Mg", "quadrupole_coupling_size_MHz": 2.72, "highest_NQR_line_MHz": 0.817}, "Ti": {"Vzz_1e21_V_per_m2": 1.95, "asymmetry": 0.0, "Vzz_axis": "along c (towards a neighbouring Ti)", "isotope": "49Ti", "quadrupole_coupling_size_MHz": 11.7, "highest_NQR_line_MHz": 2.5}, "Ta": {"Vzz_1e21_V_per_m2": 21.4, "asymmetry": 0.0, "isotope": "181Ta", "quadrupole_coupling_size_MHz": 1644, "highest_NQR_line_MHz": 352}}}, "structure": {"cell": {"a": 3.294, "c": 6.902}, "sites": [["Mg", "1a", 0, 0, 0], ["Ti", "2h", 0.5, 0.5, 0.2785], ["Ta", "1b", 0, 0, 0.5]], "relaxed_in": "r²SCAN", "starting_structure": "a calculated one from the Alexandria database"}, "ground_state": {"method": "r²SCAN", "program": "dft", "energy_above_hull_meV_per_atom": 116, "magnetic_order": "antiferromagnetic"}, "notes_on_the_results": {"notes": ["At Mg and Ta, a coarser mesh of k-points may change the gradient by up to a quarter, or by 0.04 × 10²¹ V/m² where it is small.", "The remaining notes are on the crystal's structure and ground state.", "Started from a learned potential's guess instead, DFT relaxes the crystal into another form, with space group P4/mmm and 18.71 Å³ per atom, which is 11 meV per atom lower, and which the energy above the hull doesn't count.", "DFT often gives a metal weak moments that the real one lacks, so this one's may not be real."]}, "run_times": {"this_property": ["r²SCAN single point with electric field gradients, 2 runs (8 atoms, spin-polarised): 16 s (1,200 k-points) and 52 s (2,592 k-points) on 16 vCPUs."]}}